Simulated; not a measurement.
{"formula": "Zn2Si2SbAs3", "space_group": "C2", "property": "point defect", "of": {"defect": "As vacancy", "site": ["As", "4c", 0.2499, 0.2658, 0.7359]}, "method": {"name": "DD-RSH-CAM supercell at one k-point, with the atoms held where r²SCAN left them after a search in PBEsol, and corrected for its size", "program": "VASP 6.6.1, with our DFT code for the band gap and the permittivities, and pydefect 0.10.1 for the correction", "known_error": "Seven anion vacancies' levels were 0.2 eV from measured ones on average."}, "caution": "Some of these results are doubtful; see the notes after them.", "structure": {"cell": {"a": 12.498, "b": 5.71, "c": 5.738, "beta": 116.67}, "sites": [["Zn", "4c", 0.1306, 0, 0.8673], ["Si", "4c", 0.1291, 0.5255, 0.3906], ["Sb", "2a", 0, 0.2702, 0], ["As", "2b", 0, 0.755, 0.5], ["As", "4c", 0.2499, 0.2658, 0.7359]], "relaxed_in": "r²SCAN", "starting_structure": "a calculated one, made by putting other elements into a structure from the Materials Project or the Crystallography Open Database and relaxing it with the learned potential PET-OMat"}, "values": {"host_band_gap_eV": 1.4, "further_charges_may_be_stable": true}, "ground_state": {"method": "r²SCAN", "program": "our DFT code", "energy_above_hull_meV_per_atom": 32, "magnetic_order": "none"}, "notes_on_the_results": {"notes": ["Charges from +3 to −3 were calculated, in a supercell of 48 atoms whose images lie 10.6 Å apart. There, at one mean-value k-point, away from Γ, VASP relaxed 21 defect structures with PBEsol, and then, with r²SCAN, the best at each charge that the defect held. A relaxation stops, often at its first step in the second functional, once it is predicted to gain under 4 meV more in the first or 8 meV in the second, and that gain is counted. One that runs out of steps may have up to 50 meV left. The size correction (after Kumagai and Oba) uses a static permittivity of 13.1 to 13.9 by axis. Of two sites it is on the one that is lowest at a charge of +3, by 0.00 eV in PBEsol. Its other charges were started only there, and on another site its levels may differ.", "VASP then ran DD-RSH-CAM on five of the defect's structures and on the perfect cell, with the atoms held. Those are the states that were stable in r²SCAN or might become so, and the hybrid hasn't tested any other charge. The valence-band top is the perfect cell's highest level, moved by r²SCAN's step from its k-point to the true top, and the gap of 1.4 eV is DD-RSH-CAM's by our DFT code. These values leave out spin–orbit coupling, which narrows the ground state's gap by 0.09 eV. DD-RSH-CAM's share of exact exchange falls from 100% at short range to 8% at long range, which is the inverse of the crystal's electronic permittivity, and is half way between at 0.4 Å.", "As the Fermi level rises through the gap, the defect's charge seems to go from +1 to −1, then −2. (+1/−1) lies 0.58 eV above the valence-band top and 0.82 eV below the conduction-band bottom. It takes more than one electron at once (negative U), and there the charge 0 lies 0.29 eV higher. (−1/−2) lies 1.21 eV above the valence-band top and 0.19 eV below the conduction-band bottom.", "Counting from the valence-band top, the study from r²SCAN's energies, in HSE06's gap of 1.4 eV, has (+1/−1) at 0.43 eV; (−1/−2) at 1.04 eV. That puts (+1/−1) 0.95 eV and (−1/−2) 0.35 eV below HSE06's conduction-band bottom.", "At a charge of +1, its 2 nearest Si (at first 2.39 Å away) move about 0.2 Å inwards, and its 2 nearest Zn (at first 2.48 Å away) move about 0.45 Å outwards. At a charge of −1, one Zn atom nearby moves 2.5 Å, into the empty site, and then has 2 Si at 2.36 to 2.41 Å and 1 Zn at 2.69 Å. At a charge of −2, with one unpaired electron and 53% of the atoms' spin on two Zn and one Sb, one Zn atom nearby moves 2.6 Å, into the empty site, and then has 2 Si at 2.36 Å and 1 Zn at 2.48 Å.", "That near the conduction-band bottom, and at so high a charge, (−1/−2) may not lie in the gap at all, given the error of the correction for the cell's size.", "At a charge of −1 and −2 it has in effect become Zn on As's site beside a vacancy of Zn. No barrier to that change was calculated, so a plain vacancy may persist, with other levels. Only the nearest neighbours are listed, so longer bonds may be left out.", "The study in r²SCAN has these doubts, which the hybrid hasn't tested. A separate search, for the crystal's doping limits, found this defect lower, with a formation energy at the valence-band top of 2.47 eV at a charge of −1, though perhaps on another site. So a stable charge or a level may be missing or wrong here.", "The remaining notes are on the crystal's structure and ground state.", "Without spin–orbit coupling, a narrow gap in r²SCAN of a compound of Sb, Te, Hg or Tl can be too wide as well as too narrow."]}, "run_times": {"this_property": ["Our DFT code, r²SCAN DFPT permittivity and Born charges with their ground state (8 atoms, 128 k-points, 432-point k-mesh for the density and further k-points of its own for the field's response): 20 min on 4 vCPUs (Intel Xeon Platinum 8488C).", "Our DFT code, RPA@r²SCAN dielectric matrix at one q-point with its ground state (8 atoms, 4 k-points, 763 empty bands, 150 eV screening cutoff): 10 s on 16 vCPUs (AMD EPYC).", "Our DFT code, DD-RSH-CAM single point (8 atoms, 75 k-points): 87 s on 16 vCPUs (AMD EPYC).", "Our DFT code, DD-RSH-CAM's screened stand-in single point with band energies (8 atoms, 75 k-points, bands at 2 k-points): 78 s on 16 vCPUs (AMD EPYC).", "Our DFT code, r²SCAN single point (8 atoms, 48 k-points): 6 s on 4 vCPUs (AMD EPYC 9R45).", "Our DFT code, HSE06 single point with band energies (8 atoms, 75 k-points, bands at 2 k-points): 1.7 min on 16 vCPUs (AMD EPYC).", "Our DFT code, r²SCAN single point with band energies (8 atoms, 5×5×5 k-mesh, bands at 4 k-points): 13 s on 4 vCPUs (Intel Xeon 6975P-C).", "Our DFT code, r²SCAN DFPT Γ-point phonons, permittivity and Born charges with their ground state (8 atoms, 128 k-points, 432-point k-mesh for the density and further k-points of its own for the field's response): 4.8 min on 16 vCPUs (AMD EPYC).", "pydefect, finite-size charge corrections, 26 runs: 1 to 3 s each on 4 vCPUs, summing to 56 s.", "Its runs, timed or not, include those on the perfect crystal, and the semilocal search for the defect's structures."]}}